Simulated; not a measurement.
{"formula": "WMoC2", "space_group": "Pmm2", "property": "electric field gradients and quadrupole couplings", "method": {"name": "r²SCAN", "program": "dft", "known_error": "In our tests on 74 crystals, 83 quadrupole couplings of various elements lay typically 10% from the measured ones, and within 25% four times in five, though small ones can be far off."}, "notes": ["The gradients are for atoms at rest. Vzz is the tensor's principal value of largest size. A coupling is the size of eQVzz/h, for the isotope's tabulated quadrupole moment Q (Stone, IAEA, INDC(NDS)-0833, 2021). A site's number counts its element's sites in the structure's order.", "Spin–orbit coupling is left out, which can move the gradients at and beside W. In our tests it moved some heavy elements' by next to nothing, and Bi's in Bi₂Se₃ by over half.", "We haven't compared a gradient at W with measurement, so the known error doesn't cover it."], "caution": "Some of these results are doubtful; see the notes after them.", "structure": {"cell": {"a": 2.827, "b": 2.913, "c": 5.043}, "sites": [["W", "1a", 0, 0, 0], ["Mo", "1b", 0, 0.5, 0.4988], ["C", "1c", 0.5, 0, 0.3311], ["C", "1d", 0.5, 0.5, 0.8347]], "relaxed_in": "r²SCAN", "starting_structure": "a calculated one from the Materials Project"}, "values": {"sites": {"W": {"Vzz_1e21_V_per_m2": -18.3, "asymmetry": 0.14}, "Mo": {"Vzz_1e21_V_per_m2": -6.02, "asymmetry": 0.12, "Vzz_axis": "along a", "isotope": "95Mo", "quadrupole_coupling_size_MHz": 3.2, "highest_NQR_line_MHz": 0.958}, "C1": {"Vzz_1e21_V_per_m2": -0.21, "asymmetry": 0.36}, "C2": {"Vzz_1e21_V_per_m2": -0.21, "asymmetry": 0.32}}}, "ground_state": {"method": "r²SCAN", "program": "dft", "energy_above_hull_meV_per_atom": 1, "magnetic_order": "none"}, "notes_on_the_results": {"notes": ["By Löwdin's projections, Mo's d orbitals hold 4.95 electrons, and dxy + dx²−y² − (dxz + dyz)/2 − dz² is +0.08, with z along the axis of Vzz. These counts move charge from anions to cations, so they compare only between sites with like neighbours, and to about 0.03 electron. A positive imbalance makes Vzz more positive, but uneven p orbitals, which aren't counted, often outweigh it.", "At W, C1 and C2, a coarser mesh of k-points may change the gradient by up to a quarter, or by 0.04 × 10²¹ V/m² where it is small."]}, "run_times": {"this_property": ["r²SCAN single point with electric field gradients, 2 runs (4 atoms): 11 s (9,240 k-points) and 27 s (24,128 k-points) on 16 vCPUs (AMD EPYC).", "r²SCAN single point (4 atoms, 4,896 k-points): 29 s on 4 vCPUs (AMD EPYC).", "Together these used 12 vCPU-minutes."]}}